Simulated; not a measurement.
{"formula": "La2OS2", "space_group": "Cmc2_1", "property": "refractive index and optical absorption", "method": {"name": "r²SCAN by independent particles, moved to HSE06's gap, without excitons, local fields, phonons or spin–orbit coupling", "program": "dft", "known_error": "In our tests on 54 crystals with direct gaps over 1.2 eV, it missed the refractive index measured below the gap by 3% on average, while Abbe numbers were about a quarter too high, and absorption near the edge was often only half the measured."}, "notes": ["r²SCAN misplaces the f levels of La, so the transitions from or to them are unreliable.", "The onsets share the error of HSE06's gap. In our tests on 150 semiconductors to which it gave 1 to 4 eV, HSE06 missed the measured gap by 0.3 eV on average, and was up to about 1 eV too narrow in ionic ones.", "Coordinates of k are in the reciprocal axes of the conventional cell.", "The remaining notes are on the crystal's structure and ground state.", "The gap in r²SCAN is typically 20 to 30% too narrow, by our tests."], "caution": "The crystal's structure or ground state is in some doubt; see the notes after the results.", "values": {"refractive_index_at_long_wavelengths": 2.34, "electronic_permittivity": 5.49, "refractive_index_at_589_nm": 2.46, "refractive_index_at_589_nm_by_polarisation": {"along a": 2.48, "along b": 2.43, "along c": 2.46}, "birefringence_at_long_wavelengths": 0.052, "birefringence_at_589_nm": 0.051, "abbe_number": 16, "onset_of_direct_absorption_at_1_per_μm_eV": 3.33, "onset_above_band_gap_eV": 0.25, "onset_of_direct_absorption_at_10_per_μm_eV": 3.83, "direct_absorption_at_589_nm_per_μm": 0, "efficiency_of_an_ideal_solar_cell_0.5_μm_thick_by_direct_absorption_percent": 2.2}, "structure": {"cell": {"a": 4.094, "b": 15.524, "c": 7.29}, "sites": [["La", "4a", 0, 0.0554, 0], ["La", "4a", 0, 0.3373, 0.097], ["O", "4a", 0, 0.0949, 0.6653], ["S", "4a", 0, 0.298, 0.4837], ["S", "4a", 0, 0.4601, 0.8024]], "relaxed_in": "r²SCAN", "starting_structure": "a calculated one from the Alexandria database"}, "ground_state": {"method": "r²SCAN", "program": "dft", "energy_above_hull_meV_per_atom": 29, "magnetic_order": "none"}, "notes_on_the_results": {"notes": ["Every transition is moved up by 0.56 eV, which makes the least direct gap 3.17 eV, as in HSE06. The band gap in HSE06 is 3.08 eV, and without phonons nothing is absorbed between the two.", "The transition across r²SCAN's least direct gap, at the zone-boundary point k = (0, 1, 0), is weak: its Kane energy 2|p|²/m is 0.53 eV, as a mean over polarisations (0.00 along a, 0.00 along b and 1.6 along c). The first transition at that point whose mean Kane energy is 1 eV or more lies 0.42 eV higher.", "Some polarisation reaches 1 per μm at 3.19 eV, and at 3.42 eV all of them do, a spread of 0.23 eV. By axis, it is first reached at 3.42 eV along a, 3.42 eV along b and 3.19 eV along c.", "Up to 10 eV, the mean ε₂, smoothed by 0.1 eV, has a peak of 7.9 at 5.7 eV.", "Sunlight (AM1.5G) offers 1.5 mA/cm² above the band gap of 3.08 eV, of which a film 500 nm thick on a mirror, with no reflection at its front, absorbs 0.9 by direct transitions. With only the radiative loss of a perfect absorber with that gap, a film's efficiency would be 2.2%.", "The remaining notes are on the crystal's structure and ground state.", "The crystal lies 29 meV per atom above another structure of this formula, one from the Materials Project in space group P2_1/c."]}, "run_times": {"this_property": ["HSE06 single point with band energies (10 atoms, 48 k-points, bands at 3 k-points): 23 s on 16 vCPUs (AMD EPYC).", "r²SCAN single point with independent-particle optics (10 atoms, 80 k-points, 132 bands, k·p interpolation between the k-points): 62 s on 4 vCPUs (AMD EPYC).", "r²SCAN single point with independent-particle optics (10 atoms, 80 k-points, 1 k-point for the optics, 68 empty bands): 25 s on 4 vCPUs (AMD EPYC).", "Together these used 12 vCPU-minutes."]}}